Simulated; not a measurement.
{"formula": "SrMgF4", "space_group": "I4_1/a", "property": "orbital make-up of the electronic states", "method": {"name": "r²SCAN, with Löwdin's projections of the states", "program": "our DFT code", "known_error": "In our tests on 61 crystals, our DFT code and VASP agreed within 0.05 eV on a centre and 1 point on a share nine times in ten, but another choice of orbitals often changes a share by 10 to 60% of itself, and typically moves a centre by 0.1 eV, or by 0.3 for an early metal's d and 0.7 for a metal's p."}, "notes": ["Our DFT code projects the states on free atoms' orbitals, made orthogonal by Löwdin's method, and our own script averages over energy, so counts and shares are approximate.", "A shell's centre is the mean energy of the middle 80% of its filled states, over all its element's atoms, and its marks are the means around their 10% and 90% points. Its count includes its share of the bonds, so a formally empty shell has one too.", "What a shell has below the lowest energy that is counted, as in the 2s bands of N, O and F, is left out, so its count can be short.", "Energies are from the valence-band top, and states are counted down to −12 eV. A shell may have gaps between its marks, so its centre is a mean and needn't be a level. Weight in a distant band can pull a mark far out, and the centre too.", "The shares of the highest filled and the lowest empty state are means over any states that are degenerate with them. Those within 0.3 eV can differ, since a flatter band nearby can outweigh that state.", "The empty d shell of Sr is projected on for the shares, and not for the counts.", "The d shell of Sr is wide enough to take in part of the neighbours' states, so its weight in the filled states can be too high.", "The remaining notes are on the crystal's structure and ground state.", "The gap of a halide in r²SCAN is typically 25 to 35% too narrow, by our tests."], "caution": "Some of these results are doubtful; see the notes after them.", "structure": {"origin_choice": 2, "cell": {"a": 5.425, "c": 11.527}, "sites": [["Sr", "4a", 0, 0.25, 0.125], ["Mg", "4b", 0, 0.25, 0.625], ["F", "16f", 0.166, 0.0026, 0.7108]], "relaxed_in": "r²SCAN", "starting_structure": "a calculated one from the Alexandria database"}, "values": {"filled_shells": {"F 2p": {"electrons_per_atom": 5.8, "centre_eV": -0.97, "lower_mark_eV": -1.9, "upper_mark_eV": -0.2}}, "shares_within_0.3_eV_of_the_valence_band_top_percent": {"F 2p": 99, "the rest": 1}, "shares_within_0.3_eV_of_the_conduction_band_bottom_percent": {"F 2p": 2, "Sr 4d": 1, "the rest": 98}, "shares_of_the_highest_filled_state_percent": {"F 2p": 100}, "shares_of_the_lowest_empty_state_percent": {"F 2p": 1, "the rest": 99}}, "ground_state": {"method": "r²SCAN", "program": "our DFT code", "energy_above_hull_meV_per_atom": 65, "magnetic_order": "none"}, "notes_on_the_results": {"notes": ["The rest of the states lies in shells that aren't named, such as most elements' outer s, or in no orbital, as between the atoms. At the conduction-band bottom it is so large that the named shells are a poor description. Most metals' empty p shells aren't projected on, so their neighbours' counts and shares take in part of that weight.", "The remaining notes are on the crystal's structure and ground state.", "Another structure of this formula, a measured one (COD 2012071) in space group P2_1, lies 49 meV per atom below the crystal."]}, "run_times": {"this_property": ["Our DFT code, r²SCAN single point with density of states, 2 runs (12 atoms, 5×5×5 k-mesh, 12×12×12 k-mesh for the density of states): 11 to 13 s each on 16 vCPUs (AMD EPYC).", "Of these, the runs added for the analysis of the shells (methods run: r²SCAN) used 3.5 vCPU-minutes.", "Of these, the runs added for the analysis of the band edges (methods run: r²SCAN) used 2.9 vCPU-minutes.", "A calculation may also rest on runs that weren't added for it."]}}